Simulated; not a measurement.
{"material": "amorphous SiO₂/largely crystalline HfO₂ with an oxide layer of Ho, at 10.9×10¹⁴ cations/cm²", "family": "thinner and thicker dipole layers between amorphous silica and largely crystalline hafnia", "design": {"dopant": "Ho", "codopant": null, "share": 50, "cations": 12}, "added_cations_1e14_per_cm2": {"Ho": 10.88}, "method": "Learned potentials made this structure. NEP89 quenched the two films, and PET-MAD relaxed them, and then, with every mass set to 25 u, melted the middle of the stack at 5000 K, held it at 3200 K for 4.5 ps, cooled it to 1400 K in 9 ps and then to 100 K, and relaxed it. r²SCAN in our DFT code at 500 eV (PAW, Γ point, dipole correction) then relaxed it for up to 12 steps, towards 0.12 eV/Å. Atoms tagged 0 stayed where the potentials put them, and those tagged 2 moved as one body. The undoped stacks' and crystalline oxides' values were calculated beforehand in our DFT code, with the same PAW files. A threshold shift is the vacuum step of a blank, which is the same stack with a layer of HfO₂, less this stack's. The learned potential is poor for open 4f shells, so it melted Y in place of Ho, and only the DFT relaxation tells the two apart. There Ho is trivalent, with its 4f electrons held in the core, so their levels are left out of the gap. The blank's layer has as many cations as this one. What HSE06 adds to the blank is taken from a blank with eight. No cell was tested for whether bonds still join the silica to the hafnia.", "check_against_measurements": "At this dose the method failed its check. With La, Al and Y, mean shifts from the blank were 0.37 V off, where predicting no shift gives 0.29, though the three came out in the measured order. From the stack with no layer, which wasn't the check's zero, they were 0.20 V off. The measured values were interpolated or scaled from other doses, and the other elements and quantities are unchecked at this one. No measured shift was compared for Ho.", "limits": "There is no silicon channel, gate metal or fixed charge, and the layer was put at the interface by hand. The potentials have no explicit long-range electrostatics. PET-MAD's energies favour large dipoles more than r²SCAN's do, so it probably exaggerates differences between layers. The slab's free faces can set its gap. The melt's height is fixed by an assumed volume for each oxide, which the added thickness mostly repeats.", "note": "This is one small glass. Its step scatters from glass to glass by 0.6 to 1.2 V, depending on the layer, so only the mean of many is a prediction. A state's shares are as our DFT code divides it among the atoms, and another division would give other shares.", "caution": "Some of these results are doubtful; see the notes after them.", "zero_of_the_shifts": "The blank only adds HfO₂ to HfO₂, which should shift nothing, yet its vacuum step lies 0.41 ± 0.05 V from that of the stack with no layer, for an unknown cause. So the zero of these shifts is unsure by about that much, and those from the blank were mostly more negative than the measured ones.", "threshold_shift_of_all_cells_V": {"mean": -0.715, "standard_error": 0.075, "cells": 128, "mean_from_the_stack_with_no_layer": -0.305}, "r2SCAN": {"vacuum_step_hafnia_less_silica_eV": -0.07, "slab_gap_eV": 4.005, "highest_filled_state_shares": {"O": 0.94, "Si": 0.0, "Hf": 0.03, "Ho": 0.03}, "lowest_empty_state_shares": {"O": 0.64, "Si": 0.1, "Hf": 0.1, "Ho": 0.16}, "threshold_shift_V": -1.846, "largest_force_left_eV_per_angstrom": 0.956, "dopants": {"Ho": {"effective_coordination_number": 5.19, "oxygen_bond_angstrom": 2.242, "share_of_its_oxygens_on_Si": 0.31, "share_of_its_oxygens_on_Hf": 0.76}}, "Si_O_Si_bridges": 41, "oxygens_on_one_Si": 14, "O_O_bonds": 0}, "structure_from_the_learned_potentials": {"cell_angstrom": [10.5, 10.5, 31.0], "elements": "O Si Si Si O O O Si O O O Si Si O Si O Si Si Si O Si O O Si O O O Si Si O O O O O Si O O Si O O Si O O O O Si O O Si O O O O Si O Si O O O Si Si O O Si O O O O O O O O O O O O O O O Hf O O O Hf O O O Hf O O Hf O Hf O O O O Hf O O O Hf O O Hf O O Hf Hf Hf O O O Hf O Hf O O O O O Hf Hf Hf Hf O O O Hf Hf O O Hf O O O Hf Hf Hf O Hf O O O O O O O Ho O O O O O O O O Ho Ho Ho Ho Ho O O O Ho Ho Ho O O Ho Ho Ho O", "tags": "001111000001101110010001101001100011101001111100110101001111100011011110122121111112121212212111211222211221211221212212121221111222122211212221111111111111111111111111111111", "positions_angstrom": [[3.377, 3.662, 6.126], [4.443, 4.417, 7.109], [7.054, 6.425, 9.329], [8.373, 0.99, 15.607], [7.7, 7.404, 13.294], [1.113, 2.971, 12.11], [4.053, 10.207, 8.574], [3.452, 9.07, 7.571], [10.32, 10.194, 5.939], [0.429, 7.787, 7.222], [9.6, 4.135, 7.437], [3.943, 0.036, 12.263], [5.188, 0.388, 9.496], [0.727, 4.237, 5.482], [2.2, 5.318, 15.682], [2.458, 0.696, 12.257], [0.826, 7.109, 11.556], [1.226, 7.245, 8.571], [0.24, 4.218, 8.556], [3.132, 6.436, 16.412], [5.361, 7.169, 7.054], [0.87, 9.965, 8.394], [9.397, 2.346, 5.448], [8.362, 7.842, 11.873], [0.631, 1.13, 10.373], [4.699, 8.564, 6.667], [7.643, 1.464, 11.458], [9.644, 3.925, 5.85], [10.428, 0.563, 9.069], [9.962, 7.681, 12.299], [9.098, 10.394, 9.698], [4.219, 6.012, 6.987], [7.773, 5.666, 8.081], [6.551, 6.678, 6.062], [1.792, 1.791, 11.233], [4.557, 7.424, 13.88], [10.205, 3.768, 10.002], [0.819, 9.331, 6.894], [4.7, 0.36, 13.654], [2.749, 7.837, 8.409], [1.814, 3.294, 6.328], [8.059, 7.176, 10.405], [2.846, 2.292, 10.139], [8.774, 2.527, 15.063], [4.74, 3.589, 11.185], [3.728, 7.477, 12.499], [6.019, 4.172, 6.717], [0.948, 5.666, 8.667], [7.808, 0.108, 10.641], [6.614, 10.176, 9.59], [9.992, 1.498, 7.816], [7.56, 0.327, 14.397], [1.41, 1.772, 5.918], [4.282, 2.921, 9.783], [2.364, 9.515, 6.443], [7.235, 5.285, 6.572], [2.406, 1.436, 15.824], [5.325, 1.923, 9.037], [0.792, 7.74, 10.073], [0.01, 4.084, 11.589], [5.371, 5.05, 11.511], [4.112, 3.984, 8.634], [5.928, 7.349, 8.582], [10.37, 1.303, 6.234], [6.336, 5.326, 10.253], [9.208, 4.101, 12.501], [1.483, 3.366, 7.926], [7.811, 9.382, 11.781], [4.739, 0.657, 11.032], [0.769, 5.514, 11.593], [4.239, 6.232, 11.583], [8.346, 4.826, 5.455], [4.236, 9.454, 18.029], [3.365, 5.292, 23.734], [10.364, 0.041, 23.731], [5.948, 9.012, 21.1], [6.863, 7.819, 23.544], [3.321, 4.334, 14.873], [1.476, 4.302, 16.729], [0.042, 0.572, 21.156], [5.108, 6.403, 21.932], [6.997, 3.563, 18.458], [3.195, 7.736, 20.39], [10.365, 3.818, 25.12], [3.423, 2.793, 18.936], [8.613, 2.524, 25.491], [8.591, 8.428, 20.879], [1.614, 1.154, 24.014], [1.726, 1.277, 21.974], [5.113, 7.776, 25.499], [3.365, 3.816, 25.117], [8.365, 3.67, 20.86], [5.116, 1.154, 24.014], [4.676, 3.998, 20.912], [3.088, 5.556, 19.143], [1.012, 5.947, 14.782], [3.363, 2.565, 23.53], [5.953, 10.179, 17.342], [4.909, 1.282, 21.877], [1.618, 4.964, 25.551], [3.364, 0.038, 23.728], [8.614, 6.41, 24.031], [1.613, 2.524, 25.484], [9.304, 8.104, 16.544], [8.66, 2.41, 19.194], [8.614, 10.221, 25.548], [10.365, 5.294, 23.738], [6.893, 7.135, 21.25], [10.363, 9.074, 25.126], [7.582, 3.791, 16.544], [1.986, 3.98, 21.19], [5.114, 2.523, 25.486], [10.357, 2.569, 23.533], [7.495, 10.078, 20.434], [5.115, 4.963, 25.549], [10.445, 7.508, 20.91], [10.355, 7.821, 23.545], [8.612, 7.778, 25.506], [0.285, 7.93, 18.962], [6.863, 2.567, 23.531], [9.473, 0.282, 19.318], [8.614, 1.157, 24.016], [10.201, 9.48, 17.752], [5.116, 6.406, 24.027], [6.866, 3.816, 25.119], [7.299, 9.264, 18.545], [10.498, 5.444, 19.969], [8.772, 6.157, 21.908], [2.912, 0.84, 17.902], [3.364, 9.072, 25.123], [6.866, 5.292, 23.736], [1.615, 10.219, 25.545], [10.177, 4.364, 21.526], [5.113, 10.219, 25.546], [1.612, 7.778, 25.498], [8.616, 4.965, 25.552], [3.244, 5.8, 21.147], [3.281, 2.32, 21.028], [6.864, 9.072, 25.125], [1.43, 6.397, 21.951], [1.614, 6.407, 24.028], [6.865, 0.039, 23.731], [3.362, 7.817, 23.542], [6.934, 1.396, 19.814], [2.107, 7.551, 12.442], [1.126, 1.795, 18.077], [5.975, 5.432, 16.873], [6.589, 6.425, 19.453], [5.148, 5.52, 14.889], [4.753, 1.289, 16.938], [1.629, 9.646, 17.494], [9.396, 3.276, 17.564], [8.355, 5.548, 15.966], [6.183, 3.344, 15.064], [8.651, 0.767, 21.849], [4.168, 8.951, 11.943], [9.783, 0.357, 16.117], [5.012, 4.508, 18.676], [4.192, 2.136, 15.033], [0.499, 2.36, 16.117], [7.544, 2.9, 13.102], [2.723, 7.787, 18.233], [3.088, 0.502, 19.967], [6.139, 4.824, 12.899], [0.852, 9.285, 21.244], [3.663, 9.501, 21.445], [1.38, 3.906, 18.882], [6.455, 2.882, 21.418], [7.453, 1.218, 16.929], [10.453, 2.592, 20.338], [7.383, 7.157, 17.476], [6.295, 9.132, 13.896], [9.589, 6.816, 14.777], [6.301, 8.698, 16.039]]}, "structure_after_r2SCAN": {"cell_angstrom": [10.5, 10.5, 31.0], "elements": "O Si Si Si O O O Si O O O Si Si O Si O Si Si Si O Si O O Si O O O Si Si O O O O O Si O O Si O O Si O O O O Si O O Si O O O O Si O Si O O O Si Si O O Si O O O O O O O O O O O O O O O Hf O O O Hf O O O Hf O O Hf O Hf O O O O Hf O O O Hf O O Hf O O Hf Hf Hf O O O Hf O Hf O O O O O Hf Hf Hf Hf O O O Hf Hf O O Hf O O O Hf Hf Hf O Hf O O O O O O O Ho O O O O O O O O Ho Ho Ho Ho Ho O O O Ho Ho Ho O O Ho Ho Ho O", "tags": "001111000001101110010001101001100011101001111100110101001111100011011110122121111112121212212111211222211221211221212212121221111222122211212221111111111111111111111111111111", "positions_angstrom": [[3.377, 3.662, 6.126], [4.443, 4.417, 7.109], [7.062, 6.436, 9.31], [8.193, 0.49, 15.576], [7.621, 7.147, 13.044], [1.108, 2.924, 12.092], [4.053, 10.207, 8.574], [3.452, 9.07, 7.571], [10.32, 10.194, 5.939], [0.429, 7.787, 7.222], [9.6, 4.135, 7.437], [3.928, -0.192, 12.138], [5.223, 0.349, 9.472], [0.727, 4.237, 5.482], [2.081, 4.781, 15.359], [2.498, 0.615, 12.192], [0.752, 7.068, 11.491], [1.226, 7.245, 8.571], [0.24, 4.218, 8.556], [3.04, 5.887, 16.108], [5.361, 7.169, 7.054], [0.87, 9.965, 8.394], [9.397, 2.346, 5.448], [8.352, 7.796, 11.77], [0.667, 1.119, 10.349], [4.699, 8.564, 6.667], [7.618, 1.424, 11.476], [9.644, 3.925, 5.85], [10.428, 0.563, 9.069], [9.914, 7.616, 12.241], [9.116, 10.397, 9.729], [4.219, 6.012, 6.987], [7.773, 5.666, 8.081], [6.551, 6.678, 6.062], [1.826, 1.756, 11.224], [4.353, 7.162, 13.687], [10.189, 3.733, 9.991], [0.819, 9.331, 6.894], [4.67, -0.067, 13.549], [2.749, 7.837, 8.409], [1.814, 3.294, 6.328], [8.123, 7.23, 10.261], [2.875, 2.293, 10.144], [8.548, 1.862, 14.716], [4.886, 3.482, 11.124], [3.597, 7.305, 12.294], [6.019, 4.172, 6.717], [0.948, 5.666, 8.667], [7.812, 0.071, 10.661], [6.648, 10.145, 9.572], [9.992, 1.498, 7.816], [6.998, -0.462, 15.014], [1.41, 1.772, 5.918], [4.312, 2.878, 9.744], [2.364, 9.515, 6.443], [7.235, 5.285, 6.572], [2.319, 0.964, 15.493], [5.34, 1.879, 8.991], [0.738, 7.756, 10.034], [0.018, 4.052, 11.582], [5.341, 5.004, 11.465], [4.112, 3.984, 8.634], [5.928, 7.349, 8.582], [10.37, 1.303, 6.234], [6.382, 5.37, 10.289], [9.235, 4.143, 12.538], [1.483, 3.366, 7.926], [7.811, 9.339, 11.79], [4.753, 0.562, 11.001], [0.77, 5.477, 11.487], [4.083, 6.055, 11.374], [8.346, 4.826, 5.455], [4.139, 8.886, 17.487], [3.239, 4.612, 23.349], [10.238, -0.639, 23.346], [5.844, 8.404, 20.727], [6.738, 7.139, 23.159], [3.261, 3.904, 14.545], [1.365, 3.729, 16.364], [-0.073, -0.076, 20.771], [4.986, 5.758, 21.559], [6.887, 3.07, 18.31], [3.123, 7.151, 20.035], [10.239, 3.138, 24.735], [3.298, 2.202, 18.575], [8.487, 1.844, 25.106], [8.443, 7.722, 20.291], [1.488, 0.475, 23.629], [1.64, 0.584, 21.583], [4.988, 7.097, 25.115], [3.239, 3.136, 24.732], [8.278, 2.984, 20.603], [4.99, 0.474, 23.629], [4.531, 3.369, 20.589], [2.925, 4.959, 18.802], [0.911, 5.476, 14.487], [3.237, 1.885, 23.146], [5.855, 9.541, 16.799], [4.774, 0.635, 21.492], [1.492, 4.284, 25.166], [3.238, -0.642, 23.343], [8.488, 5.73, 23.646], [1.488, 1.844, 25.1], [9.194, 7.484, 16.247], [8.54, 1.809, 18.828], [8.489, 9.541, 25.163], [10.239, 4.614, 23.354], [6.763, 6.523, 20.901], [10.237, 8.394, 24.742], [7.401, 3.265, 16.367], [1.851, 3.345, 20.824], [4.988, 1.843, 25.101], [10.231, 1.889, 23.148], [7.384, 9.448, 20.012], [4.989, 4.283, 25.165], [10.3, 6.835, 20.503], [10.229, 7.141, 23.16], [8.486, 7.098, 25.121], [0.3, 7.28, 18.567], [6.737, 1.887, 23.146], [9.36, -0.375, 18.944], [8.488, 0.477, 23.632], [10.132, 8.848, 17.419], [4.991, 5.726, 23.643], [6.74, 3.136, 24.734], [7.128, 8.738, 18.061], [10.355, 4.79, 19.608], [8.648, 5.541, 21.534], [2.837, 0.272, 17.508], [3.238, 8.392, 24.738], [6.74, 4.612, 23.351], [1.49, 9.539, 25.16], [10.078, 3.696, 21.182], [4.987, 9.539, 25.161], [1.486, 7.098, 25.113], [8.49, 4.285, 25.167], [3.112, 5.211, 20.806], [3.15, 1.69, 20.655], [6.739, 8.392, 24.741], [1.292, 5.765, 21.565], [1.489, 5.727, 23.643], [6.739, -0.641, 23.346], [3.236, 7.137, 23.158], [6.844, 0.799, 19.538], [2.011, 7.518, 12.369], [1.015, 1.208, 17.718], [5.871, 4.804, 16.682], [6.378, 5.834, 19.117], [4.938, 5.295, 14.844], [4.716, 0.774, 16.598], [1.532, 9.076, 17.101], [9.311, 2.816, 17.262], [8.18, 4.971, 15.6], [6.073, 2.92, 14.789], [8.548, 0.019, 21.474], [4.106, 8.741, 11.68], [9.632, -0.196, 15.87], [4.866, 3.937, 18.437], [4.129, 1.735, 14.793], [0.384, 1.785, 15.816], [7.469, 2.942, 13.01], [2.596, 7.232, 17.922], [2.989, -0.145, 19.558], [6.046, 4.832, 12.886], [0.688, 8.619, 20.836], [3.572, 8.93, 21.079], [1.249, 3.32, 18.53], [6.331, 2.261, 21.058], [7.48, 0.95, 16.953], [10.352, 1.942, 19.958], [7.273, 6.557, 17.198], [6.094, 8.565, 13.749], [9.443, 6.227, 14.5], [6.033, 7.681, 15.745]]}, "notes_on_the_results": {"known_limit": "Where our DFT code holds a lanthanide's 4f shell in the core, it uses pslibrary's PAW files with an added f projector. That projector was set by agreement with VASP, so a repeat in VASP isn't wholly independent. "}, "run_times": ["melt and quench of 2 cells with the learned potential PET-MAD, 64 runs (174 atoms): 2,765 to 5,926 s each on 4 vCPUs (AMD EPYC, Intel Xeon).", "r²SCAN relaxation in our DFT code, 128 runs (174 atoms): 174 to 1,104 s each on 16 vCPUs (AMD EPYC, Intel Xeon).", "HSE06 single point in our DFT code, 4 runs (174 atoms): 585 to 1,023 s each on 16 vCPUs (AMD EPYC, Intel Xeon)."]}